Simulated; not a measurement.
{"step": "CH2CH(CH)O* → CH2CH(C)O* + H*", "face": "Mo(111)", "about": "Part of a network of reactions for the thermal atomic layer deposition of Mo on itself. The slab was cut from the crystal at rev-vdW-DF2's lattice (a = 3.149 Å), and is 9.7 Å thick, with its lowest 50% of atoms held. In rev-vdW-DF2 its surface energy is 8% above that of the lowest face that was tried, (110). In rev-vdW-DF2's tests of this slab with Cl, CO and an adatom, a finer k-mesh than the energies' moved an energy of adsorption by up to 0.03 eV (1.5%), a wider cell (where the site was the same) by 0.010 eV (0.6%), and more held layers by 0.06 eV (3.7%), where the percentages are of those energies' mean size.", "method": "Plane-wave PAW DFT in our DFT code. rev-vdW-DF2 made the structures and vibrations, from starts that learned potentials proposed, and r²SCAN+rVV10, optB88-vdW and RPBE are single points on those structures. optB88-vdW is close kin to rev-vdW-DF2, so their agreement shows little, and RPBE has no dispersion, so it binds large fragments too weakly. A star marks what is adsorbed. Each fragment is alone in its cell on a clean face, where a film that grows is crowded and rough. Energies are electronic, with no zero-point energy unless they say so. The slab is Mo84, with its lowest 42 atoms held, in a cell of 1.20 nm² by 25 Å, with a dipole correction. Its k-mesh is 2×2 shifted for structures and 3×3 shifted for energies, which are extrapolated from a Gaussian smearing of 0.2 eV. Each energy had a search for lower electronic states. rev-vdW-DF2's also tested for a magnet, and the other methods have spin only where it found one. Wavenumbers are with the slab held still, so by the reduced mass the stretch of a bond to one of its atoms is too low, by up to about half where that atom is much the lighter. Reactants and products are each at their lowest found, and apart, from runs that aren't among those timed here. Atoms count as bonded within 1.22 times the sum of their covalent radii plus 0.1 Å, and hollows of different stacking aren't told apart.", "search": "The learned potential PET-MAD began 18 scans and 40 guesses with the bonds half made, and refined the lowest, which it also tried at 24 other places. Another learned potential climbed from 32 copies of the lowest tops. DFT tried 3 of the lowest paths, and a lower one may exist. Moves between sites and conformers are taken to be faster than the step. One calculator jumped between all these structures, which is the likely cause of any warning on its trajectory's energy.", "known_errors": ["Against 15 barriers of small molecules on Ru, Rh, Ir and NiAl, derived from measurements (three are those of functionals that match molecular beams, one of them RPBE), the mean absolute error was 0.41 eV (46% of the mean size) in rev-vdW-DF2, 0.50 (55%) in r²SCAN+rVV10, 0.35 (39%) in optB88-vdW and 0.16 (18%) in RPBE. On average rev-vdW-DF2 put the 7 from the gas 0.56 eV (77%) too low, the 5 splittings on the surface 0.29 eV (31%) too low and the 3 recombinations 0.28 eV (22%) too high. In rev-vdW-DF2, 29 differences between them of over 0.2 eV (0.87 on average) were 58% off, and 86% had the right sign. So rev-vdW-DF2 missed our pass mark (0.2 eV and 25%, with differences under 50% off and 85% right in sign). RPBE met it. Trends between faces are barely tested. No measured case had a halogen, a precursor or a large ligand, or was on Mo or a silicide.", "A random 162 steps were searched again on PET-MAD alone, about three times as hard and from another seed. In rev-vdW-DF2 its top was over 0.1 eV lower (about 14% of a typical barrier) in 24, and that much higher in 11. Only 10 of the lower ones were converged saddles that lead to the products, and those were at most 0.5 eV lower.", "As a test of the program alone, VASP made r²SCAN+rVV10 single points on the same structures for 1099 steps of smaller fragments without spin. Its barriers differed from our DFT code's by a mean 0.004 eV (0.6% of their mean size), and by at most 0.03."], "outcome": "The top is a saddle that was converged on DFT's forces, with a negative curvature along its mode. DFT relaxations from its two sides gave the structures before and after it. Those could stop at 0.05 eV/Å, so either may be a shelf and no true minimum.", "top_above_the_reactants_eV": {"rev-vdW-DF2": 0.24, "r²SCAN+rVV10": 0.29, "optB88-vdW": 0.34, "RPBE": 0.38, "range": "0.14 eV, 45% of their mean size (0.10 eV without RPBE)"}, "reaction_energy_eV": {"rev-vdW-DF2": -0.73, "r²SCAN+rVV10": -0.79, "optB88-vdW": -0.65, "RPBE": -0.61, "range": "0.18 eV, 26% of their mean size (0.14 eV without RPBE)", "signs": "agree"}, "rates": {"about": "By transition-state theory, at kT/h over the highest in free energy of the top and the two sides, with no tunnelling, diffusion or count of equivalent paths. Where two fragments meet, a constant is per site, and is to be multiplied by both coverages. The adsorbate's atoms vibrate harmonically on a rigid slab, with imaginary modes and those under 50 cm⁻¹ raised to that, which understates the entropy of what is loosely bound.", "°C": [200, 300, 400], "forward": {"rev-vdW-DF2_zero_point_change_to_the_top_eV": -0.13, "rev-vdW-DF2_prefactor_over_the_top_at_300_°C_per_s": "4.9e+12", "log10_rate_constant_per_s": {"rev-vdW-DF2": [11.5, 11.7, 11.9], "r²SCAN+rVV10": [10.9, 11.3, 11.5], "optB88-vdW": [10.3, 10.8, 11.1], "RPBE": [10.0, 10.5, 10.8], "range": [1.5, 1.2, 1.1], "range_without_RPBE": [1.2, 0.9, 0.8]}}, "backward": {"rev-vdW-DF2_zero_point_change_to_the_top_eV": -0.02, "rev-vdW-DF2_prefactor_over_the_top_at_300_°C_per_s": "6.0e+12", "log10_rate_constant_per_s": {"rev-vdW-DF2": [2.6, 4.4, 5.7], "r²SCAN+rVV10": [1.4, 3.4, 4.8], "optB88-vdW": [2.3, 4.2, 5.5], "RPBE": [2.3, 4.2, 5.5], "range": [1.2, 1.0, 0.9], "range_without_RPBE": [1.2, 1.0, 0.9]}}}, "in_rev-vdW-DF2": {"apart": {"CH2CH(CH)O*": "C to 3 Mo (×2); O to 2 Mo", "CH2CH(C)O*": "C to 4 Mo; C to 2 Mo; O to 2 Mo", "H*": "H to 2 Mo"}, "along_the_path": {"before": {"eV_against_the_top_on_the_structures_mesh": -0.22, "parting_C1–H2_Å": 1.17, "bonded": "C to 4 Mo; H to 1 Mo; C to 1 Mo; C to 2 Mo; O to 2 Mo"}, "top": {"eV_against_the_top_on_the_structures_mesh": 0.0, "parting_C1–H2_Å": 1.56, "bonded": "C to 4 Mo; H to 2 Mo; C to 2 Mo; O to 2 Mo"}, "after": {"eV_against_the_top_on_the_structures_mesh": -0.79, "parting_C1–H2_Å": 3.08, "bonded": "C to 4 Mo; H to 3 Mo; C to 2 Mo; O to 2 Mo"}}, "at_the_top": {"bonds_to_the_slab_Å": {"C1–Mo(s)": [2.17, 2.21, 2.22, 2.36], "H2–Mo(s)": [1.93, 1.96], "C5–Mo(s)": [2.36, 2.43], "O8–Mo(s)": [2.11, 2.19]}, "own_bonds_Å": {"C1–C3": 1.52, "C3–H4": 1.11, "C3–C5": 1.54, "C5–H6": 1.11, "C5–H7": 1.12, "C3–O8": 1.49}, "bader_charge_e": -2.07, "bader_charges_e": {"C1": -0.84, "H2": -0.21, "C3": 0.42, "H4": 0.02, "C5": -0.41, "H6": 0.01, "H7": -0.02, "O8": -1.05}, "work_function_eV": {"clean": 4.27, "with_it": 4.09}, "d_band_centre_of_the_bonded_atoms_when_clean_eV": -0.17, "largest_move_of_a_slab_atom_Å": 0.15, "wavenumbers_cm-1": "911i 164 230 262 328 352 380 410 445 518 634 720 874 922 970 995 1047 1206 1221 1288 1360 2792 2871 2880", "structure_Å": "C1 0.00 0.00 0.48; H2 -0.29 -1.43 1.05; C3 -0.44 0.96 1.57; H4 -0.53 0.48 2.56; C5 0.49 2.18 1.53; H6 0.21 2.93 2.30; H7 1.53 1.91 1.82; O8 -1.79 1.51 1.25; Mo(s) -0.32 0.73 -1.53; Mo(s) 0.56 -1.83 -0.63; Mo(s) -1.95 -1.24 0.02; Mo(s) 2.15 0.23 0.03; Mo(s) 1.37 2.76 -0.66; Mo(s) -1.10 3.12 0.06; Mo(s) -2.90 1.25 -0.62"}}, "run_times": ["a search for a fragment's poses with the learned potential PET-MAD (92 atoms): 413 s on 16 vCPUs (AMD EPYC).", "a search for a step's saddles with the learned potential PET-MAD (92 atoms): 707 s on 16 vCPUs (AMD EPYC).", "rev-vdW-DF2 search for a saddle and its ends in our DFT code, with the learned potential PET-MAD choosing the steps (92 atoms): 2,339 s on 16 vCPUs (AMD EPYC).", "rev-vdW-DF2 relaxation of a slab in our DFT code (84 atoms): 71 s on 16 vCPUs (Intel Xeon).", "rev-vdW-DF2 single point on a slab in our DFT code, with a search for lower electronic states, 3 runs (84 to 92 atoms): 55 to 929 s each on 16 vCPUs (AMD EPYC, Intel Xeon).", "r²SCAN+rVV10 single point on a slab in our DFT code, with a search for lower electronic states, 2 runs (84 to 92 atoms): 183 to 739 s each on 16 vCPUs (AMD EPYC, Intel Xeon).", "optB88-vdW single point on a slab in our DFT code, with a search for lower electronic states, 2 runs (84 to 92 atoms): 81 to 98 s each on 16 vCPUs (AMD EPYC, Intel Xeon).", "RPBE single point on a slab in our DFT code, with a search for lower electronic states, 2 runs (84 to 92 atoms): 82 to 168 s each on 16 vCPUs (AMD EPYC, Intel Xeon).", "searches for saddles and their ends with a learned potential, and not DFT (92 atoms): 21 s on one shared H100.", "rev-vdW-DF2 force constants of an adsorbate by finite differences in our DFT code, 2 runs (92 atoms): 600 to 831 s each on 16 vCPUs (AMD EPYC, Intel Xeon)."]}